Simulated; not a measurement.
{"formula": "Ni5Si", "space_group": "Cm", "property": "plasma frequency and Fermi velocity", "method": {"name": "r²SCAN", "program": "The DFT code and BoltzTraP2 26.3.1", "known_error": "In our tests on 28 metals, its plasma frequencies missed the measured ones by 13% in the median and were mostly too high, most of all in the magnets Fe and FeSn, at 1.7 and 2.6 times the measured."}, "notes": ["BoltzTraP2 interpolated the bands from 853 irreducible k-points. The sums over the Fermi surface are at 300 K, without spin–orbit coupling. The plasma frequency is Drude's, unscreened. All electrons are taken to have one mean free path λ, which isn't calculated. Correlations that make electrons heavier are left out.", "These are the figures of the magnetic order that is given, and can change much with that order.", "The remaining notes are on the crystal's structure and ground state.", "r²SCAN can give a metal moments that are too large, or that the real one lacks, and can choose the wrong order."], "caution": "The crystal's structure or ground state is in some doubt; see the notes after the results.", "values": {"plasma_frequency_eV": 4.13, "rms_fermi_velocity_1e5_m_per_s": 2.47, "resistivity_times_mean_free_path_1e-16_ohm_m2": 8.97, "lowest_plasma_frequency_eV": 3.83, "highest_plasma_frequency_eV": 4.57, "resistivity_times_mean_free_path_along_best_axis_1e-16_ohm_m2": 6.83, "resistivity_times_mean_free_path_along_worst_axis_1e-16_ohm_m2": 11.4, "spin_polarisation_of_current_percent": 43}, "structure": {"cell": {"a": 9.028, "b": 2.541, "c": 5.734, "beta": 106.6}, "sites": [["Ni", "2a", 0, 0, 0], ["Ni", "2a", 0.0346, 0, 0.5944], ["Ni", "2a", 0.3171, 0, 0.6771], ["Ni", "2a", 0.3625, 0, 0.245], ["Ni", "2a", 0.6574, 0, 0.34], ["Si", "2a", 0.7021, 0, 0.9244]], "relaxed_in": "r²SCAN", "starting_structure": "a calculated one from the Alexandria database"}, "ground_state": {"method": "r²SCAN", "program": "dft", "energy_above_hull_meV_per_atom": 108, "magnetic_order": "ferromagnetic", "kind_of_order_is_decided_in_this_method": false}, "notes_on_the_results": {"notes": ["The plasma frequency is 4.57 eV along b, 3.97 at 6° from c and 3.83 at 6° from the normal to the bc plane, with a root mean square of 4.13.", "The resistivity times λ is 6.83 × 10⁻¹⁶ Ω m² along b, 9.98 normal to the ab plane and 11.4 along a, with a harmonic mean of 8.97.", "The mean plasma frequency is 3.49 eV for the majority spin and 2.21 eV for the minority spin, which add in squares. In these sums the two spins have 0.25 and 0.87 states per eV and atom, with root-mean-square velocities of 4.38 and 1.50 × 10⁵ m/s. With one relaxation time, the current's spin polarisation is 43%, in favour of the majority spin.", "The remaining notes are on the crystal's structure and ground state.", "Another structure of this formula, one from Alexandria in space group Cmmm, lies 79 meV per atom below the crystal.", "The magnetic order is undecided, since the lowest states are too close to rank with confidence."]}, "run_times": {"this_property": ["r²SCAN single point with band energies, 4 runs (6 atoms, 1,600 k-points, spin-polarised): from 40 s (bands at 427 k-points) to 89 s (bands at 426 k-points) on 16 vCPUs (Intel Xeon), summing to 4.0 min.", "BoltzTraP2, band interpolation and Boltzmann transport, 2 runs (6 atoms, 15 bands): 12 s (314 irreducible k-points) and 16 s (853 irreducible k-points) on 4 vCPUs (AMD EPYC).", "Together these used 67 vCPU-minutes."]}}